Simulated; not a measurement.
{"material": "amorphous In₆₃Ga₂₉Sn₈ oxide", "nominal_atomic_percent": {"Ga": 11.42, "In": 24.8, "O": 60.63, "Sn": 3.15}, "how_its_cells_were_made": "The learned potential PET-MAD-S 1.6 cooled 6 melts of about 100 atoms (starting temperature 3400 to 3900 K) at 75 to 230 K/ps, with its pressure corrected to DFT's, to 45% of their starting temperature, and then to 300 K in a few ps. VASP, in r²SCAN+rVV10 without spin, then relaxed each glass's atoms and volume at 0 K. Springs kept the hot anions from pairing. So fast a quench leaves more disorder than a real glass has, and the composition may really crystallise or unmix.", "cell": "Number 3 of 6. One cell's values scatter about the glass's.", "atoms_in_the_cell": {"Ga": 11, "In": 25, "O": 60, "Sn": 3}, "structure": {"method": "A learned potential's quench, last relaxed in r²SCAN+rVV10 by our DFT code.", "cubic_cell_side_angstrom": 10.852, "positions_angstrom": {"Ga": [[7.3, 0.22, 8.9], [2.54, 6.93, 4.72], [5.86, 5.34, 7.94], [1.18, 10.01, 5.09], [7.15, 9.58, 6.41], [10.67, 6.2, 3.86], [8.24, 6.4, 6.09], [3.23, 1.68, 3.21], [4.18, 8.32, 7.46], [1.46, 0.75, 0.72], [5.14, 2.59, 8.38]], "In": [[8.15, 2.37, 6.45], [5.55, 5.43, 0.52], [2.72, 4.72, 2.54], [0.37, 7.2, 7.24], [2.97, 5.26, 7.44], [10.78, 4.22, 6.36], [5.94, 6.82, 3.6], [10.56, 1.7, 9.17], [3.73, 8.92, 10.83], [8.57, 1.37, 0.98], [6.6, 9.12, 1.52], [4.94, 1.35, 0.34], [8.71, 4.56, 9.11], [2.53, 1.7, 6.4], [5.14, 3.79, 5.21], [6.8, 1.1, 3.44], [9.95, 9.34, 10.39], [8.82, 6.72, 1.23], [4.24, 9.75, 4.57], [0.94, 6.62, 10.38], [1.42, 8.35, 2.17], [10.7, 3.87, 1.0], [2.84, 3.54, 10.37], [1.5, 9.99, 8.18], [8.12, 4.31, 3.52]], "O": [[4.55, 2.27, 6.65], [10.49, 8.05, 3.67], [9.39, 5.31, 4.94], [4.89, 7.06, 8.62], [6.93, 5.53, 9.82], [5.19, 8.66, 3.05], [0.65, 10.75, 10.04], [4.75, 5.32, 6.46], [1.53, 6.37, 3.06], [1.36, 5.72, 8.54], [8.85, 2.42, 2.85], [3.36, 9.33, 8.78], [2.34, 10.02, 1.27], [8.1, 8.25, 10.7], [3.97, 6.06, 3.86], [1.06, 2.44, 10.57], [10.39, 10.65, 4.31], [7.17, 6.66, 7.58], [0.95, 6.08, 5.49], [0.94, 1.06, 7.59], [8.13, 10.46, 2.17], [6.54, 1.86, 1.52], [3.04, 1.7, 1.38], [4.2, 4.1, 1.07], [0.44, 9.14, 6.54], [6.94, 2.8, 4.72], [1.65, 4.89, 0.59], [2.88, 7.35, 6.56], [10.72, 0.91, 1.7], [1.91, 3.66, 6.59], [9.85, 5.61, 10.54], [7.35, 10.37, 4.67], [8.83, 0.25, 9.95], [6.92, 5.47, 2.1], [2.81, 10.46, 6.11], [6.88, 9.35, 8.38], [9.98, 2.56, 5.3], [7.74, 0.47, 7.12], [6.84, 3.69, 7.68], [9.22, 2.96, 10.62], [2.58, 7.38, 0.6], [5.58, 7.54, 0.32], [0.88, 3.37, 2.82], [1.77, 1.12, 4.28], [5.38, 10.19, 0.21], [3.65, 3.33, 3.86], [9.6, 3.08, 7.89], [5.35, 8.98, 6.17], [4.71, 0.69, 3.68], [6.33, 1.63, 9.47], [7.83, 7.86, 2.79], [3.75, 1.86, 9.51], [0.3, 8.25, 9.06], [9.75, 5.29, 2.42], [8.37, 8.26, 5.71], [9.61, 5.79, 7.41], [10.6, 7.97, 0.95], [4.41, 4.35, 8.94], [2.32, 8.79, 4.11], [6.89, 5.56, 4.92]], "Sn": [[8.91, 9.27, 3.89], [10.71, 1.75, 3.58], [6.71, 7.61, 9.36]]}}, "density": {"method": "The volume that VASP's r²SCAN+rVV10 gave after the learned potential's quench.", "known_error": "It was 4% from the measured density (root mean square) in 45 oxide glasses and dense films.", "g_per_cm3": 6.44}, "thermal_conductivity": {"method": "Calculated by the harmonic theory of Allen and Feldman, in r²SCAN+rVV10 without spin, by our plane-wave PAW DFT code. That relaxed the cell's atoms again at its volume, to 0.003 eV/Å, and found its force constants by perturbation theory, at 500 eV and Γ. They were interpolated to 4×4×4 wavevectors, with the long-ranged forces of the Born charges. A mode's diffusivity sums its couplings to the others by the heat flux, and we gave that sum's delta function a Gaussian's standard deviation of 1 meV, which is four spacings of the lower half of the modes. The modes have Bose–Einstein statistics, and the structure is frozen at every temperature. Anharmonicity, the long free paths of sound waves, any electrons' heat and a film's interfaces are left out.", "known_error": "It usually reads low, and it failed its check on films. For about 55 bulk oxide glasses at room temperature, it gave a median 0.8 of the measured value, and 0.65 to 1.1 for eight in ten. About a quarter of those were measured as diffusivities, which we multiplied by our own heat capacities. For 19 oxide and nitride films the median was 0.8 too, but that range was 0.5 to 1.6, and it predicted the changes between one laboratory's films no better than assuming none. In–Zn and In–Ga–Zn oxides read 0.45 to 0.75, and no oxide of Hf or Zr could be checked. Other temperatures are nearly unchecked, and the cold values can be much lower still, as Si₃N₄'s was at 100 K.", "at_300_k_w_per_m_k": 0.798, "along_x_y_and_z_at_300_k_w_per_m_k": [0.8, 0.813, 0.781], "by_temperature_w_per_m_k": {"100 K": 0.437, "150 K": 0.58, "200 K": 0.68, "250 K": 0.75, "300 K": 0.798, "400 K": 0.856, "500 K": 0.887, "600 K": 0.906}}, "dielectric_response": {"method": "Perturbation theory in r²SCAN+rVV10 by our DFT code, on a shifted 2×2×2 mesh, with the ions' part from the harmonic modes at Γ. One soft mode can dominate that part in a cell.", "known_error": "These weren't themselves checked against measurements. In 356 oxide cells both constants were a median 2% above those of a method in VASP, whose static constant erred by about 25% against measured oxides. That one was 1.6 to 1.8 times too high for five of nine films with much La or Zr, and only 0.4 to 0.6 of the four highest measured constants, those of Nb₂O₅, SrTa₂O₆, LaLuO₃ and a bismuth borate.", "electronic_dielectric_constant": 4.22, "static_dielectric_constant": 13.2, "mean_born_charges_e": {"Ga": 3.03, "In": 3.24, "O": -2.11, "Sn": 4.07}}, "notes_on_the_results": {"remarks": ["1 of the 6 melts showed Bragg peaks at first, and ended amorphous only when cooled again, faster."]}, "run_times": ["r²SCAN+rVV10 relaxation, perturbation theory with a field and Allen–Feldman sums in our DFT code (99 atoms): 678 s on 16 vCPUs (AMD EPYC)."]}